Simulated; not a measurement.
{"formula": "SrWF5", "space_group": "C2/c", "property": "altermagnetism and spin splitting", "method": {"name": "r²SCAN+U (U = 3 eV on W)", "program": "dft", "known_error": "Its classing of a given order agreed with a second analysis for all 137 antiferromagnets in our tests, and r²SCAN overstated the largest splitting by 40% in the one metal that we set against photoemission (Yang et al., arXiv:2405.12575)."}, "notes": ["These values belong to the calculated collinear order, which may well not be the real one, and another order would have others.", "The remaining notes are on the crystal's structure and ground state.", "The gap in r²SCAN+U may be too narrow, but a U on Mo or W can also open a gap in a crystal that is really a metal.", "The magnetic orders were compared without spin–orbit coupling, which is strong on W, and can change which is lowest.", "r²SCAN+U can choose the wrong magnetic order, or give one to a crystal that really has none."], "caution": "Some of these results are doubtful; see the notes after them.", "values": {"is_altermagnet": true, "largest_spin_moment_within_a_sphere_μB": 1.46, "wave_type": "d", "mean_splitting_in_the_top_1_eV_of_filled_states_eV": 0.009, "mean_splitting_in_the_bottom_1_eV_of_empty_states_eV": 0.006, "largest_splitting_in_those_filled_states_eV": 0.038, "is_clearly_below_other_sorts_of_order": false, "best_other_order_less_best_altermagnet_meV_per_magnetic_atom": 0.0}, "structure": {"cell": {"a": 9.651, "b": 7.013, "c": 8.029, "beta": 114.4}, "sites": [["Sr", "4e", 0, 0.4621, 0.25], ["W", "4a", 0, 0, 0], ["F", "4e", 0, 0.0935, 0.25], ["F", "8f", 0.0074, 0.295, 0.9741], ["F", "8f", 0.2318, 0.0222, 0.6186]], "relaxed_in": "r²SCAN+U (U = 3 eV on W)", "starting_structure": "a calculated one from the Alexandria database"}, "ground_state": {"method": "r²SCAN+U", "program": "dft", "energy_above_hull_meV_per_atom": 48, "magnetic_order": "antiferromagnetic"}, "notes_on_the_results": {"notes": ["In the calculated order, spins are opposed in all of the W–W pairs at 4.01 Å. The real crystal's pattern can be another.", "It is an altermagnet, of d-wave type. No translation or inversion takes one spin's atoms to the other's, but a twofold rotation does. So the two spins' bands are split, with a sign that changes across two surfaces through Γ. Of the orders that were searched, the best that isn't an altermagnet lies within 0.5 meV per W of it, which is too close to rank. That compares the best order of each sort on the structure and k-points of the search's rougher runs, and so leaves out what each gains by relaxing. The two oppose about the same shares of the near pairs of spins, so a list of orders by those shares may show them as one. An order that alternates from cell to cell is no altermagnet. For each of the 5 distinct ways to double the cell, the one that is most like this order was also run, with no atom moved from this order's own relaxed structure. The lowest of those, which alternates across the (100) planes, lies within 0.5 meV per W of it, which is too close to rank. The energy that is given for the best other order counts the lowest of the doubled cells too.", "The splittings leave out spin–orbit coupling, and are between each band and the same band of the other spin at its k-point. A mean splitting is over a mesh of 1,009 k-points that is skewed to keep off the planes where symmetry allows no splitting. The largest splitting found in the top 1 eV of the filled states is 0.038 eV, between −0.30 and −0.26 eV from the valence top, at the zone-boundary point k = (0.5, 0.5, −0.5). Bands are paired in order of energy, which understates a splitting where they cross. Here k is in the reciprocal axes of the conventional cell. Spin–orbit coupling can quench or turn the moments of W, so the real order is unsure.", "The remaining notes are on the crystal's structure and ground state.", "The lowest calculated mixture of competing phases rests on the fitted energy of W, with which that metal's compounds are usually off by 0.1 eV for each of its atoms, and seldom by over 0.3. Alloys and other metal-rich compounds of W are left out in r²SCAN+U, and one of them might lower the mixture."]}, "run_times": {"this_property": ["r²SCAN+U single point with band energies (14 atoms, 192 k-points, bands at 504 k-points, spin-polarised): 48 s on 16 vCPUs (AMD EPYC).", "r²SCAN+U single point, 6 runs (spin-polarised): from 15 s (14 atoms, 96 k-points) to 27 s (28 atoms, 48 k-points) on 16 vCPUs (AMD EPYC), summing to 2.0 min.", "Together these used 46 vCPU-minutes."]}}